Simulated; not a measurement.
{"formula": "CrSnO4", "space_group": "I-4m2", "property": "plasma frequency and Fermi velocity", "method": {"name": "r²SCAN+U (U = 1 eV on Cr)", "program": "The DFT code and BoltzTraP2 26.3.1", "known_error": "In our tests on 28 metals, its plasma frequencies missed the measured ones by 13% in the median and were mostly too high, most of all in the magnets Fe and FeSn, at 1.7 and 2.6 times the measured."}, "notes": ["BoltzTraP2 interpolated the bands from 1724 irreducible k-points. The sums over the Fermi surface are at 300 K, without spin–orbit coupling. The plasma frequency is Drude's, unscreened. All electrons are taken to have one mean free path λ, which isn't calculated. Correlations that make electrons heavier are left out.", "These figures depend on the U, and this method can leave a real Mott insulator metallic.", "These are the figures of the magnetic order that is given, and can change much with that order.", "The remaining notes are on the crystal's structure and ground state.", "r²SCAN+U can choose the wrong magnetic order, or give one to a crystal that really has none."], "caution": "Some of these results are doubtful; see the notes after them.", "structure": {"cell": {"a": 3.8, "c": 10.064}, "sites": [["Cr", "2a", 0, 0, 0], ["Sn", "2c", 0, 0.5, 0.25], ["O", "4e", 0, 0, 0.1927], ["O", "4f", 0, 0.5, 0.035]], "relaxed_in": "r²SCAN+U (U = 1 eV on Cr)", "starting_structure": "a calculated one from the Alexandria database"}, "values": {"plasma_frequency_eV": 0.72, "rms_fermi_velocity_1e5_m_per_s": 2.08, "resistivity_times_mean_free_path_1e-16_ohm_m2": 214, "lowest_plasma_frequency_eV": 0.15, "highest_plasma_frequency_eV": 0.88, "resistivity_times_mean_free_path_along_best_axis_1e-16_ohm_m2": 146, "resistivity_times_mean_free_path_along_worst_axis_1e-16_ohm_m2": null, "spin_polarisation_of_current_percent": 100}, "ground_state": {"method": "r²SCAN+U", "program": "dft", "energy_above_hull_meV_per_atom": 162, "magnetic_order": "ferromagnetic", "kind_of_order_is_decided_in_this_method": false}, "notes_on_the_results": {"notes": ["The plasma frequency is 0.88 eV in the ab plane and 0.15 along c, with a root mean square of 0.72.", "The resistivity times λ is 146 × 10⁻¹⁶ Ω m² in the ab plane and 3100 along c, with a harmonic mean of 214. A product of over 999 isn't given as a value, since it is only rough, and the k-mesh's noise can make it far too low.", "The mean plasma frequency is 0.72 eV for the majority spin and 0.00 eV for the minority spin, which add in squares. In these sums the two spins have 0.06 and 0.00 states per eV and atom. With one relaxation time, the current's spin polarisation is 100%, in favour of the majority spin.", "A plasma frequency under 0.2 eV may be mostly the k-mesh's noise.", "In this method it has few carriers, whose number rests on a slight overlap of the bands, so these figures are only rough.", "The remaining notes are on the crystal's structure and ground state.", "Another structure of this formula, one from Alexandria in space group P2_1/c, lies 93 meV per atom below the crystal.", "The magnetic order is undecided, since the lowest states are too close to rank with confidence.", "The Cr ions lie on a symmetry axis and, by a rough count from the net moment, may have their d level partly filled, and no run started from a Jahn–Teller distortion that alternates from ion to ion. So r²SCAN+U could have missed a gap that needs such a distortion, or an order of the orbitals or charges.", "The crystal comes out as a metal with its U, which suits insulators: a U favours moments, and an order of charges or orbitals that would open a gap can be missed."]}, "run_times": {"this_property": ["r²SCAN+U single point with band energies (6 atoms, 1,200 k-points, bands at 100 k-points, spin-polarised): 28 s on 4 vCPUs (Intel Xeon).", "r²SCAN+U single point with band energies, 7 runs (6 atoms, 1,200 k-points, spin-polarised): from 13 s (bands at 264 k-points) to 28 s (bands at 625 k-points) on 16 vCPUs, summing to 2.4 min.", "BoltzTraP2, band interpolation and Boltzmann transport, 4 runs (6 atoms): from 3 s (3 bands, 100 irreducible k-points) to 38 s (4 bands, 1,724 irreducible k-points) on 4 vCPUs (AMD EPYC), summing to 51 s.", "Together these used 43 vCPU-minutes."]}}